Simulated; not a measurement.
{"formula": "BaPd2H4", "space_group": "I4_1/a", "property": "plasma frequency and Fermi velocity", "method": {"name": "r²SCAN", "program": "The DFT code and BoltzTraP2 26.3.1", "known_error": "In our tests on 28 metals, its plasma frequencies missed the measured ones by 13% in the median and were mostly too high, most of all in the magnets Fe and FeSn, at 1.7 and 2.6 times the measured."}, "notes": ["BoltzTraP2 interpolated the bands from 168 irreducible k-points. The sums over the Fermi surface are at 300 K, without spin–orbit coupling. The plasma frequency is Drude's, unscreened. All electrons are taken to have one mean free path λ, which isn't calculated. Correlations that make electrons heavier are left out."], "values": {"plasma_frequency_eV": 2.42, "rms_fermi_velocity_1e5_m_per_s": 3.65, "resistivity_times_mean_free_path_1e-16_ohm_m2": 32.9, "lowest_plasma_frequency_eV": 2.17, "highest_plasma_frequency_eV": 2.53, "resistivity_times_mean_free_path_along_best_axis_1e-16_ohm_m2": 30.8, "resistivity_times_mean_free_path_along_worst_axis_1e-16_ohm_m2": 37.8}, "structure": {"origin_choice": 2, "cell": {"a": 6.25, "c": 9.005}, "sites": [["Ba", "4a", 0, 0.25, 0.125], ["Pd", "8d", 0, 0, 0.5], ["H", "16f", 0.1746, 0.0241, 0.6484]], "relaxed_in": "r²SCAN", "starting_structure": "a calculated one, made by putting other elements into a structure from the Materials Project or the Crystallography Open Database and relaxing it with the learned potential PET-OMat"}, "ground_state": {"method": "r²SCAN", "program": "dft", "energy_above_hull_meV_per_atom": 38, "magnetic_order": "none"}, "notes_on_the_results": {"notes": ["The plasma frequency is 2.53 eV in the ab plane and 2.17 along c, with a root mean square of 2.42. On their own k-mesh, these sums have 0.21 states per eV and atom at the Fermi level.", "The resistivity times λ is 30.8 × 10⁻¹⁶ Ω m² in the ab plane and 37.8 along c, with a harmonic mean of 32.9."]}, "run_times": {"this_property": ["r²SCAN single point with band energies, 3 runs (14 atoms, 245 k-points): from 12 s (bands at 67 k-points) to 15 s (bands at 168 k-points) on 16 vCPUs (Intel Xeon), summing to 40 s.", "BoltzTraP2, band interpolation and Boltzmann transport, 2 runs (14 atoms, 4 bands): 3 s (67 irreducible k-points) and 3 s (168 irreducible k-points) on 4 vCPUs (Intel Xeon).", "Together these used 11 vCPU-minutes."]}}